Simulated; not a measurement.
{"formula": "Ca3Ag3P", "space_group": "Cmcm", "property": "band gap", "method": {"name": "HSE06, without phonons or spin–orbit coupling", "program": "dft", "known_error": "In our tests HSE06 closed several narrow gaps, of up to 0.3 eV, and an optical one of 0.75 eV. A zero can also be false where the real crystal has a lower symmetry."}, "structure": {"cell": {"a": 7.222, "b": 21.709, "c": 4.377}, "sites": [["Ca", "4c", 0, 0.071, 0.25], ["Ca", "8g", 0.2444, 0.3169, 0.25], ["Ag", "4c", 0, 0.5906, 0.25], ["Ag", "8g", 0.1983, 0.4594, 0.25], ["P", "4c", 0, 0.2088, 0.25]], "relaxed_in": "r²SCAN", "starting_structure": "a calculated one from the Open Quantum Materials Database"}, "values": {"band_gap_eV": 0.0}, "ground_state": {"method": "r²SCAN", "program": "dft", "energy_above_hull_meV_per_atom": 42, "band_gap_eV": 0.0, "magnetic_order": "none"}, "run_times": {"this_property": ["HSE06 single point with band energies (14 atoms, 48 k-points, bands at 7 k-points): 35 s on 16 vCPUs (AMD EPYC)."]}}